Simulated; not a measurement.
{"formula": "Mg4InSn3", "space_group": "Pmmm", "property": "optical response and colour of a metal", "method": {"name": "r²SCAN", "program": "dft", "known_error": "In our tests on 21 metals, its reflectance near 633 nm missed the measured one by 4 percentage points in the median, but by 19 to 28 in copper, TiN and AuAl₂, and in an earlier test by 38 in VN."}, "notes": ["The spectrum is that of independent particles, without local fields or spin–orbit coupling. The free electrons' damping isn't calculated, but taken as 0.1 eV. The transitions between bands are smeared by 0.1 eV, and their lifetimes, which would smooth peaks and dips, are left out.", "A reflectance is a flat surface's at normal incidence, and the colour is that of its mirror reflection in daylight. They and ε are means over polarisations. The film is free-standing and has that mean ε, and the sunlight is AM1.5G. The sphere is far smaller than the wavelength, and a value for a range is a mean over photon energy. The dip is the lowest clear local minimum from 390 to 750 nm, and its place is only rough.", "The lowest plasmon is taken as the first energy at which ε₁ rises through zero with an ε₂ under 2, or under 5 if that zero is sharp. The strongest peak of energy loss can lie far higher. Over 8 eV ε₁ often grazes zero, so the plasmon can be many eV wide, and another zero could have counted. Its energy hasn't been tested against measurement.", "The remaining notes are on the crystal's structure and ground state.", "r²SCAN puts grey tin, the reference for Sn, about 0.1 eV per atom too far below white tin, the metal (against the real difference in Mehl et al., arXiv:2010.07168). So a metal's formation energy can be about 0.1 eV too high for each Sn atom, as our fit to measured intermetallics also finds, with a wide scatter. That changes its energy above the hull only where elemental Sn is a competing phase."], "structure": {"cell": {"a": 4.288, "b": 4.607, "c": 9.421}, "sites": [["Mg", "1a", 0, 0, 0], ["Mg", "1c", 0, 0, 0.5], ["Mg", "2r", 0, 0.5, 0.2494], ["In", "1f", 0.5, 0.5, 0], ["Sn", "1h", 0.5, 0.5, 0.5], ["Sn", "2s", 0.5, 0, 0.2468]], "relaxed_in": "r²SCAN", "starting_structure": "a calculated one from the Alexandria database"}, "values": {"unscreened_plasma_energy_of_free_electrons_eV": 8.74, "least_unscreened_plasma_energy_over_polarisations_eV": 7.77, "polarisation_of_plasmon_and_onset": "along c", "lowest_plasmon_eV": 12.54, "interband_onset_eV": null, "reflectance_percent": {"450 nm": 74, "550 nm": 79, "633 nm": 73, "650 nm": 69}, "permittivity_at_633_nm": {"ε1": -11, "ε2": 20}, "dip_in_reflectance": {"wavelength_nm": 720, "reflectance_percent": 62}, "interband_ε2": {"0.5 eV": 61, "0.75 eV": 41, "1 eV": 19, "1.25 eV": 9.2, "1.5 eV": 6.7, "2 eV": 20, "3 eV": 15, "5 eV": 2.0}, "plasmonic_quality_−ε1/ε2_at_633_nm": 0.57, "colour_CIELAB": {"L*": 91, "a*": -2, "b*": 3, "C*": 3}, "sunlight_absorbed_by_an_opaque_piece_percent": 19, "daylight_through_a_10_nm_film_percent": 17, "width_of_hyperbolic_range_eV": 0.3, "absorption_of_a_small_sphere_in_water_um2_per_um3": {"400 to 700 nm": 8.5, "700 to 1350 nm": 3.7}, "mean_interband_ε2_from_800_to_2500_nm": 24}, "ground_state": {"method": "r²SCAN", "program": "dft", "energy_above_hull_meV_per_atom": 100, "magnetic_order": "none"}, "notes_on_the_results": {"notes": ["The free electrons' plasma energy is 8.74 eV (7.8 along a, 9.0 along b and 9.4 along c). The plasmon is given for light polarised along c, where the crystal conducts best. With the transitions between bands, the lowest plasmon lies at 12.54 eV, where that polarisation's ε₁ rises through zero and ε₂, with the free electrons' part, is 0.11. By axis, the lowest plasmons are: 1.64 eV along a, none under 8 eV along b and none under 8 eV along c.", "Up to 8 eV, the mean ε₂ of the transitions between bands has a local peak of 25 at 2.1 eV. For light polarised along c, the ε₂ of the transitions between bands is already over 1 at 0.3 eV, the lowest energy that is looked at, so no onset is given. A clear window, in which it stays under 1 just above the plasmon, is looked for only where the plasmon lies under 5 eV.", "At 633 nm, by axis, ε is 29 + 18i along a, −30 + 22i along b and −33 + 20i along c. Depending on the polarisation, it reflects 51% along a, 82% along b and 84% along c, a contrast of 33 points.", "Between 0.5 and 5 eV, a small sphere of it in water absorbs with its most prominent peak at 1.58 eV, where its cross-section for each volume is 16 μm² per μm³ and ε is −3.5 + 3.9i for the polarisation that absorbs most. By 5 eV that cross-section has risen further, to 72. The sphere's plasmon needs ε₁ near −3.5 and a small ε₂.", "From 1.71 eV to 2.01 eV the crystal is hyperbolic: ε₁ is negative for one polarisation and positive for another, and in both larger in size than ε₂. The loss matters least at 1.95 eV, where ε is 28 + 17i along a, −30 + 22i along b and −32 + 21i along c. Its lower end is set by the positive ε₁, and just beyond it ε is 4.0 + 4.3i along a. Its upper end is set by the positive ε₁, and just beyond it ε is 31 + 33i along a."]}, "run_times": {"this_property": ["r²SCAN single point with independent-particle optics (8 atoms, 320 k-points, 160-point k-mesh for the optics, 103 bands, k·p interpolation between the k-points): 1.9 min on 4 vCPUs (AMD EPYC)."]}}